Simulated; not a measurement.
{"formula": "Ti3PdPt2", "space_group": "Cmmm", "property": "a calculation that gave no result", "of": {"calculation": "magnetocrystalline anisotropy", "settings": {"functional": "r2SCAN", "self-consistent": false}}, "method": {"name": "magnetocrystalline anisotropy, for the crystal as relaxed in r²SCAN", "program": "dft"}, "notes": ["The remaining notes are on the crystal's structure and ground state.", "r²SCAN can give a metal moments that are too large, or that the real one lacks, and can choose the wrong order."], "structure": {"cell": {"a": 3.997, "b": 11.974, "c": 3.859}, "sites": [["Ti", "2a", 0, 0, 0], ["Ti", "4i", 0, 0.3323, 0], ["Pd", "2c", 0.5, 0, 0.5], ["Pt", "4j", 0, 0.1659, 0.5]], "relaxed_in": "r²SCAN", "starting_structure": "a calculated one from the Alexandria database"}, "ground_state": {"method": "r²SCAN", "program": "dft", "energy_above_hull_meV_per_atom": 22, "magnetic_order": "antiferromagnetic"}, "notes_on_the_results": {"notes": ["The anisotropy is not settled, since the spins' response to spin–orbit coupling could not be solved."]}, "run_times": {"this_calculation": ["r²SCAN single point with force-theorem magnetic anisotropy, stopped by an error (12 atoms, 300 k-points, spin-polarised): 42 s on 16 vCPUs (AMD EPYC)."]}}